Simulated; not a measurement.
{"fragment": "RuCl4", "formula": "RuCl4", "covered_by": "Ru*, 16 in the cell, or 16.5 a nm²", "face": "CsCl-type RuSi(110)", "about": "Part of a network of reactions for the thermal atomic layer deposition of RuSi on itself. The slab was cut from the crystal at rev-vdW-DF2's lattice (a = 2.931 Å), and is 6.3 Å thick, with its lowest 50% of atoms held and Ru and Si outermost. In rev-vdW-DF2 it had the lowest surface energy of 8 endings of 5 low-index faces that aren't polar, each in its smallest cell, at chemical potentials midway between those of the film's equilibria with its two neighbouring solids. In rev-vdW-DF2's tests of this slab with Cl, CO and an adatom, a finer k-mesh than the energies' moved an energy of adsorption by up to 0.03 eV (1.5%), a wider cell (where the site was the same) by 0.02 eV (1.1%), and more held layers by 0.04 eV (2.2%), where the percentages are of those energies' mean size. The film is taken to be this form of the crystal, though it may grow in another, or be amorphous.", "method": "Plane-wave PAW DFT in our DFT code. rev-vdW-DF2 made the structures and vibrations, from starts that learned potentials proposed, and r²SCAN+rVV10, optB88-vdW and RPBE are single points on those structures. optB88-vdW is close kin to rev-vdW-DF2, so their agreement shows little. RPBE has no dispersion, so it binds large fragments too weakly, to the slab and to each other. A star marks what is adsorbed. Energies are electronic, with no zero-point energy unless they say so. PET-MAD ran with D3 dispersion. The slab is Ru32Si32, with its lowest 32 atoms held, in a cell of 0.97 nm² by 25 Å, with a dipole correction. Its k-mesh is 2×2 shifted for structures and 3×3 for energies, which are extrapolated from a Gaussian smearing of 0.2 eV. Each energy had a search for lower electronic states. rev-vdW-DF2's also tested for a magnet, and the other methods have spin only where it found one. But r²SCAN+rVV10, which favours magnets, was tried with spin on this layer in any case. In a bond or a structure the slab's atoms are marked (s) and the layer's (l), and z is from the slab's highest atom under the layer alone. Atoms count as bonded within 1.22 times the sum of their covalent radii plus 0.1 Å, and hollows of different stacking aren't told apart. Wavenumbers are with the slab held still, so by the reduced mass the stretch of a bond to one of its atoms is too low, by up to about half where that atom is much the lighter. The layer is held still too, so the stretch of a heavy atom's bond to one of its light atoms can be several times too low. The layer serves as the surface. Its atoms stay near their places in the lowest arrangement found in which all touch the slab, and none of the slab's moves by over about 1.8 Å. Each energy is taken against that layer alone. Whatever the equation names is added to the whole layer. Whether such a layer would form, or last at a process's temperature, isn't tested here.", "the_layer_alone_in_rev-vdW-DF2": {"copies_by_their_bonds": {"Ru to 2 Ru and 2 Si": 8, "Ru to 2 Ru": 8}, "contacts_of_bonding_length_between_copies": {"Ru–Ru": 44}}, "known_errors": ["Against 9 binding energies of H, O and small molecules on Ru, Rh and Ir, derived from measurements, the mean absolute error was 0.33 eV (29% of the mean size) in rev-vdW-DF2, 0.49 (43%) in r²SCAN+rVV10, 0.33 (29%) in optB88-vdW and 0.29 (25%) in RPBE. In rev-vdW-DF2, all of them were too strong. RPBE's error is mostly that of NH₃ and two alkanes, which it binds too weakly or not at all. In rev-vdW-DF2, 7 differences between them of over 0.2 eV (0.61 on average) were 25% off, and 100% had the right sign. So rev-vdW-DF2 missed our pass mark (0.2 eV and 25%, with differences under 50% off and 85% right in sign). Trends between faces are barely tested. No measured case had a halogen, a precursor or a large ligand, or was on Mo or a compound.", "In all 26 whole reactions that were checked against tabulated enthalpies (of metal halides, carbonyls and RuO₄), all four methods put the way from the gaseous precursor to the film too far uphill, by a mean 1.6 to 1.9 eV a molecule (47% to 57% of the mean size). Their spread doesn't show this error, and how it's shared among the steps is unknown.", "That check is of clean faces. Among spectators only two values were checked, water's binding among O on Ru and CO's barrier to burning among O on Rh (with 0.44 of a layer, against the measured 0.5), and the mean absolute error was 0.18 eV (20% of the mean size) in rev-vdW-DF2, 0.33 (37%) in r²SCAN+rVV10, 0.18 (21%) in optB88-vdW and 0.27 (30%) in RPBE. These are too few for a pass.", "A lower arrangement may exist. A fragment that is no step's reactant has seldom had such a start.", "Of 161 random states and tops on covered faces, a search twice as long from another seed found one lower by over 0.1 eV for 29 (18%), by 1.12 eV at most, and only a higher one for 25. It found one for 1 of the 2 that had none.", "In 14 random cases with no spin in the narrower cells, VASP's r²SCAN+rVV10 gave the saddles' heights over their two ends within 0.008 eV of this program's on average (1.0% of their mean size), and 0.04 eV at worst."], "search": "The learned potential PET-MAD relaxed 112 starts, and then 96 changes to the lowest. The starts brought the free molecule down onto the layer, and as that could bond its centre to the surface, 72 more were docked. Another learned potential relaxed the lowest again, with more starts. DFT relaxed 5 of the proposed structures.", "reaction": "RuCl4(g) → RuCl4*", "its_energy_eV": {"covered": {"rev-vdW-DF2": -7.12, "r²SCAN+rVV10": -7.88, "optB88-vdW": -6.98, "RPBE": -4.91, "range": "2.97 eV, 44% of their mean size (0.90 eV without RPBE)", "signs": "agree"}, "clean": {"rev-vdW-DF2": -4.35, "r²SCAN+rVV10": -4.6, "optB88-vdW": -4.27, "RPBE": -2.34}}, "rise_from_the_clean_face_eV": {"rev-vdW-DF2": -2.77, "r²SCAN+rVV10": -3.28, "optB88-vdW": -2.72, "RPBE": -2.58, "range": "0.70 eV, 25% of their mean size (0.56 eV without RPBE)", "signs": "agree"}, "in_rev-vdW-DF2": {"bonded": "Ru to 4 Ru; Cl to 2 Ru (×2); Cl to 1 Ru (×2)", "bonded_on_the_clean_face": "Ru to 2 Ru and 1 Si; Cl to 1 Ru (×4)", "bonds_to_the_slab_Å": {"Ru1–Ru(l)": [2.64, 2.64, 2.69, 2.69], "Cl2–Ru(l)": [2.36, 2.4], "Cl3–Ru(l)": [2.36, 2.4], "Cl4–Ru(l)": [2.36], "Cl5–Ru(l)": [2.36]}, "own_bonds_Å": {"Ru1–Cl2": 2.53, "Ru1–Cl3": 2.53, "Ru1–Cl4": 2.49, "Ru1–Cl5": 2.49}, "bader_charge_e": -1.2, "bader_charges_e": {"Ru1": 0.47, "Cl2": -0.39, "Cl3": -0.39, "Cl4": -0.44, "Cl5": -0.44}, "work_function_eV": {"the_layer_alone": 5.37, "with_it": 5.07}, "wavenumbers_cm-1": "75 84 90 120 133 149 149 160 181 185 197 215 223 244 247", "structure_Å": "Ru1 0.00 0.00 3.97; Cl2 -0.84 2.36 4.32; Cl3 0.84 -2.36 4.32; Cl4 2.25 0.92 4.51; Cl5 -2.25 -0.92 4.51; Ru(l) 1.65 -1.32 2.31; Ru(l) -0.95 -1.11 1.78; Ru(l) -1.65 1.32 2.31; Ru(l) 0.95 1.11 1.78; Ru(l) -0.08 3.45 2.37; Ru(l) 0.08 -3.46 2.37; Ru(l) 3.53 1.46 2.60; Ru(l) -3.53 -1.46 2.59"}, "notes": ["Each method takes the free molecule at its own lowest spin, with 0 unpaired electrons in rev-vdW-DF2, but 4 in r²SCAN+rVV10. On the surface they all began from rev-vdW-DF2's spin, so one that favours another may bind it too weakly, by up to several tenths of an eV."], "doubts": ["Some of these results are doubtful; see the notes after them."], "notes_on_the_results": {"doubts": ["RuCl4* had the program's warning on its electronic state: changed order, unconfirmed state.", "In rev-vdW-DF2 1 of 5 starts of RuCl4* didn't stay as they were. The lowest of those became RuCl3* + Cl*, 0.04 eV above the given state, which may be short-lived.", "On PET-MAD 61 of 112 starts of RuCl4* broke up, so it may split as it lands. Its state is only the lowest that stayed whole.", "The layer alone has a moment in r²SCAN+rVV10 that differs from rev-vdW-DF2's by over 2 μB, so that energy may include the slab's own magnetism.", "The layer alone had the program's warning on its electronic state: lower energy magnetic state, saddle point, unconfirmed state."]}, "run_times": ["a search for a fragment's layers with the learned potential PET-MAD (84 atoms): 1,444 s on 16 vCPUs (AMD EPYC).", "anneals by molecular dynamics, and relaxations with a learned potential, and not DFT (80 atoms): 125 s on one shared H100.", "relaxations with a learned potential, and not DFT, 2 runs (80 to 85 atoms): 1 to 18 s each on one shared H100.", "rev-vdW-DF2 relaxation of a slab in our DFT code, 10 runs (80 to 85 atoms): 158 to 722 s each on 16 vCPUs (AMD EPYC, Intel Xeon).", "rev-vdW-DF2 single point on a slab in our DFT code, with a search for lower electronic states, 4 runs (80 to 85 atoms): 61 to 293 s each on 16 vCPUs (AMD EPYC, Intel Xeon).", "a search for a fragment's poses with the learned potential PET-MAD (85 atoms): 840 s on 16 vCPUs (AMD EPYC).", "r²SCAN+rVV10 single point on a slab in our DFT code, with a search for lower electronic states, 4 runs (80 to 85 atoms): 137 to 2,282 s each on 16 vCPUs (AMD EPYC, Intel Xeon).", "optB88-vdW single point on a slab in our DFT code, with a search for lower electronic states, 2 runs (80 to 85 atoms): 35 to 104 s each on 16 vCPUs (AMD EPYC, Intel Xeon).", "RPBE single point on a slab in our DFT code, with a search for lower electronic states, 2 runs (80 to 85 atoms): 57 to 71 s each on 16 vCPUs (Intel Xeon).", "rev-vdW-DF2 force constants of an adsorbate by finite differences in our DFT code (85 atoms): 366 s on 16 vCPUs (AMD EPYC)."]}